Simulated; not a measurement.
{"formula": "CoGe13Si17P", "space_group": "Pm", "property": "relaxed structure and formation energy", "method": {"name": "r²SCAN", "program": "dft", "known_error": "On alloys and other crystals with few anions or none in our tests, it missed measured formation enthalpies by 0.05 eV per atom and volumes by 1.5% on average. Its competing phases and elements may have used any of our builds. Put on one zero, their energies agreed within 0.13 meV per atom in nine of ten, but about one magnetic run in fifty ended in another state."}, "notes": ["A learned potential took the relaxation's first steps, and DFT finished it. No distortion of lower symmetry was looked for, except any that an order of spins or orbitals brings, so the crystal may be unstable against one.", "The hull is built from a list of measured and predicted phases of these elements, in the same method. Most of those were relaxed by a learned potential and then loosely by DFT, which in a few left the potential's cell as it was.", "In our tests the cohesive energies of 22 transition metals missed by 0.4 eV per atom on average, and a compound carries its elements' errors in proportion.", "The states at the Fermi level are averaged over about 0.1 eV.", "A label such as Ge1 counts that element's sites, in the structure's order.", "Our list of phases has no other structure of this formula, so none was compared.", "r²SCAN puts the magnetic metals Cr, Fe and Co too low in energy beside many of their compounds, so one that has been made can seem unstable, most of all where that element is among its competing phases. In our tests, the formation energies of CoSb, Co₂P, Zr₂Co, HfCo₂, FeGe, FeSi and Cr₃Si lay about 0.1 to 0.2 eV per atom above measured ones, but those of Pt's alloys with Cr or Fe (CrPt₃, FePt, FePt₃ and Fe₃Pt) lay about as far below."], "values": {"formation_energy_eV_per_atom": 0.02, "energy_above_hull_meV_per_atom": 69, "cohesive_energy_eV_per_atom": 4.29, "band_gap_eV": 0.0, "states_at_fermi_level_per_eV_per_atom": 0.04, "unenhanced_sommerfeld_coefficient_mJ_per_K2_per_mol_of_atoms": 0.1, "density_g_per_cm3": 3.79, "volume_Å3_per_atom": 20.69, "magnetic_order": "none", "dimensions_of_bonding": 3, "is_polar": true, "nearest_neighbours_Å": {"Co–P": 2.15, "Co–Si": 2.19, "Si–P": 2.29, "Si–Si": 2.34, "Ge–P": 2.38, "Ge–Si": 2.38}, "neighbours": {"Co": "2 P at 2.15 Å and 2 Si at 2.19 and 2.21 Å [CoP₂Si₂, with angles of 87, 107, 108 and 131°]", "Ge1, Ge11, Ge12 and Ge13": "3 Si at 2.39 to 2.41 Å and 1 Ge at 2.44 to 2.45 Å", "Ge2": "4 Si (2 at 2.40, 1 at 2.42 and 1 at 2.45 Å) [tetrahedron]", "Ge3, Ge4 and Ge7": "2 Si at 2.39 to 2.45 Å and 2 Ge at 2.43 to 2.44 Å", "Ge5, Ge8, Ge9 and Ge10": "1 Si at 2.38 to 2.40 Å and 3 Ge at 2.43 to 2.45 Å", "Ge6": "1 P at 2.38 Å and 3 Si (1 at 2.39 and 2 at 2.44 Å) [GePSi₃ tetrahedron, angles 102 to 115°]", "Si1, Si9, Si10, Si11, Si12, Si14 and Si17": "3 Si at 2.34 to 2.37 Å and 1 Ge at 2.39 to 2.42 Å", "Si2, Si4, Si6, Si15 and Si16": "1 Si at 2.34 to 2.36 Å and 3 Ge at 2.39 to 2.41 Å", "Si3": "2 Si at 2.36 and 2.37 Å and 2 Ge at 2.40 Å", "Si5": "1 Co at 2.19 Å and 3 Ge (2 at 2.44 and 1 at 2.45 Å)", "Si7": "1 Co at 2.21 Å, 2 Si at 2.40 Å and 1 Ge at 2.45 Å", "Si8": "4 Si at 2.37 Å [tetrahedron]", "Si13": "1 P at 2.29 Å, 1 Ge at 2.38 Å and 2 Si at 2.40 Å", "P": "2 Co at 2.15 Å, 1 Si at 2.29 Å and 1 Ge at 2.38 Å [PCo₂SiGe tetrahedron, angles 94 to 131°]"}, "shortest_distances_of_other_pairs_Å": {"Co–Ge": 3.58, "Co–Co": 3.91}, "lowest_mixture_of_other_formulas": [{"formula": "Si", "share_of_atoms": 0.438}, {"formula": "Ge", "share_of_atoms": 0.406}, {"formula": "CoSi2", "space_group": "Fm-3m", "share_of_atoms": 0.094, "formation_energy_eV_per_atom": -0.401, "structure_is_from": "the Materials Project"}, {"formula": "SiP", "space_group": "Cmc2_1", "share_of_atoms": 0.062, "formation_energy_eV_per_atom": -0.182, "structure_is_from": "the Materials Project"}], "energy_above_that_mixture_meV_per_atom": 69}, "structure": {"cell": {"a": 5.494, "b": 3.912, "c": 30.805, "beta": 90.03}, "sites": [["Co", "1a", -0.0013, 0, 0], ["Ge", "1a", 0.0463, 0, 0.6251], ["Ge", "1a", 0.0491, 0, 0.8825], ["Ge", "1a", 0.0589, 0, 0.1159], ["Ge", "1a", 0.2947, 0, 0.4347], ["Ge", "1a", 0.2957, 0, 0.6912], ["Ge", "1b", 0.5432, 0.5, 0.943], ["Ge", "1b", 0.5453, 0.5, 0.1826], ["Ge", "1b", 0.5572, 0.5, 0.4346], ["Ge", "1b", 0.5565, 0.5, 0.6899], ["Ge", "1b", 0.7943, 0.5, 0.1175], ["Ge", "1b", 0.8051, 0.5, 0.2469], ["Ge", "1b", 0.8059, 0.5, 0.5005], ["Ge", "1b", 0.806, 0.5, 0.7555], ["Si", "1a", 0.0475, 0, 0.3702], ["Si", "1a", 0.0568, 0, 0.4999], ["Si", "1a", 0.0568, 0, 0.2456], ["Si", "1a", 0.0564, 0, 0.7562], ["Si", "1a", 0.2816, 0, 0.9502], ["Si", "1a", 0.2951, 0, 0.182], ["Si", "1a", 0.2944, 0, 0.0485], ["Si", "1a", 0.3038, 0, 0.3085], ["Si", "1a", 0.3053, 0, 0.5622], ["Si", "1a", 0.3053, 0, 0.8185], ["Si", "1b", 0.547, 0.5, 0.5632], ["Si", "1b", 0.5475, 0.5, 0.3096], ["Si", "1b", 0.5472, 0.5, 0.0539], ["Si", "1b", 0.5473, 0.5, 0.8182], ["Si", "1b", 0.7958, 0.5, 0.6252], ["Si", "1b", 0.796, 0.5, 0.8798], ["Si", "1b", 0.8045, 0.5, 0.3707], ["P", "1b", 0.8347, 0.5, 1]], "relaxed_in": "r²SCAN", "before_relaxation": {"source": "a calculated one from the Open Quantum Materials Database", "space_group": "Pm", "cell": {"a": 5.546, "b": 3.946, "c": 31.08, "beta": 90.03}, "sites": [["Co", "1a", 0, 0, 0], ["Ge", "1a", 0.0435, 0, 0.6235], ["Ge", "1a", 0.0516, 0, 0.8823], ["Ge", "1a", 0.0628, 0, 0.116], ["Ge", "1a", 0.2932, 0, 0.4352], ["Ge", "1a", 0.2945, 0, 0.6896], ["Ge", "1b", 0.5447, 0.5, 0.9429], ["Ge", "1b", 0.5461, 0.5, 0.1839], ["Ge", "1b", 0.5554, 0.5, 0.4354], ["Ge", "1b", 0.5569, 0.5, 0.6884], ["Ge", "1b", 0.7942, 0.5, 0.1179], ["Ge", "1b", 0.8051, 0.5, 0.249], ["Ge", "1b", 0.8057, 0.5, 0.5007], ["Ge", "1b", 0.8077, 0.5, 0.7544], ["Si", "1a", 0.0444, 0, 0.3714], ["Si", "1a", 0.055, 0, 0.5], ["Si", "1a", 0.0587, 0, 0.2473], ["Si", "1a", 0.0594, 0, 0.7552], ["Si", "1a", 0.2835, 0, 0.9504], ["Si", "1a", 0.2941, 0, 0.1832], ["Si", "1a", 0.2977, 0, 0.0481], ["Si", "1a", 0.3031, 0, 0.3104], ["Si", "1a", 0.3049, 0, 0.5612], ["Si", "1a", 0.3075, 0, 0.8177], ["Si", "1b", 0.5434, 0.5, 0.5624], ["Si", "1b", 0.5457, 0.5, 0.3118], ["Si", "1b", 0.5494, 0.5, 0.0536], ["Si", "1b", 0.5496, 0.5, 0.8175], ["Si", "1b", 0.7936, 0.5, 0.6236], ["Si", "1b", 0.7968, 0.5, 0.8794], ["Si", "1b", 0.8044, 0.5, 0.3721], ["P", "1b", 0.8374, 0.5, 0.9999]]}}, "notes_on_the_results": {"notes": ["The formation energy is relative to ferromagnetic fcc Co (lower in r²SCAN than its usual form), diamond Ge, diamond Si and black P (measured enthalpies usually start from red P or else from white P, which lies higher).", "No lower state came from starting with parallel or opposed spins. The first, coarse run had moments, which died in the relaxation."]}, "run_times": {"relaxation_and_ground_state": ["The learned potential PET-OMat, first guess at the structure, which DFT may not use (32 atoms): 12 s on 4 vCPUs (Intel Xeon).", "r²SCAN single point, 14 runs: from 17 s (32 atoms, 60 k-points, light settings) to 1.9 min (64 atoms, 60 k-points, spin-polarised, light settings) on 16 vCPUs (AMD EPYC), summing to 12 min.", "r²SCAN relaxation, 2 runs (32 atoms, 60 k-points, spin-polarised, 7 steps): 2.0 to 2.2 min each on 16 vCPUs (AMD EPYC).", "r²SCAN single point with band energies (32 atoms, 70 k-points, bands at 129 k-points): 89 s on 16 vCPUs (AMD EPYC).", "Together these used 4.7 vCPU-hours."]}}